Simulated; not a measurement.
{"formula": "Eu(OH)Cl", "space_group": "P6_3mc", "property": "orbital make-up of the electronic states", "method": {"name": "r²SCAN, with Löwdin's projections of the states", "program": "our DFT code", "known_error": "In our tests on 61 crystals, our DFT code and VASP agreed within 0.05 eV on a centre and 1 point on a share nine times in ten, but another choice of orbitals often changes a share by 10 to 60% of itself, and typically moves a centre by 0.1 eV, or by 0.3 for an early metal's d and 0.7 for a metal's p."}, "notes": ["Our DFT code projects the states on free atoms' orbitals, made orthogonal by Löwdin's method, and our own script averages over energy, so counts and shares are approximate.", "A shell's centre is the mean energy of the middle 80% of its filled states, over all its element's atoms, and its marks are the means around their 10% and 90% points. Its count includes its share of the bonds, so a formally empty shell has one too.", "What a shell has below the lowest energy that is counted, as in the 2s bands of N, O and F, is left out, so its count can be short.", "Energies are from the valence-band top, and states are counted down to −12 eV. A shell may have gaps between its marks, so its centre is a mean and needn't be a level. Weight in a distant band can pull a mark far out, and the centre too.", "The shares of the highest filled and the lowest empty state are means over any states that are degenerate with them. Those within 0.3 eV can differ, since a flatter band nearby can outweigh that state.", "The d shell of Eu is wide enough to take in part of the neighbours' states, so its weight in the filled states can be too high.", "These states are calculated without spin–orbit coupling, which would split Eu 4f.", "The remaining notes are on the crystal's structure and ground state.", "r²SCAN can make the volume of a compound of divalent Eu 5% too small.", "r²SCAN puts europium's filled 4f states too high, so the real gap may be much wider than r²SCAN's.", "r²SCAN can choose the wrong magnetic order, or give one to a crystal that really has none."], "caution": "Some of these results are doubtful; see the notes after them.", "structure": {"cell": {"a": 4.104, "c": 9.864}, "sites": [["Eu", "2b", "1/3", "2/3", 0], ["O", "2a", 0, 0, 0.0665], ["H", "2a", 0, 0, 0.1645], ["Cl", "2b", "1/3", "2/3", 0.3098]], "relaxed_in": "r²SCAN", "starting_structure": "a calculated one, made by putting other elements into a structure from the Materials Project or the Crystallography Open Database and relaxing it with the learned potential PET-OMat"}, "values": {"filled_shells": {"Eu 5d": {"electrons_per_atom": 0.8, "centre_eV": -6.16, "lower_mark_eV": -8.5, "upper_mark_eV": -4.0}, "Eu 4f": {"electrons_per_atom": 7.0, "centre_eV": -0.18, "lower_mark_eV": -0.2, "upper_mark_eV": -0.1}, "O 2p": {"electrons_per_atom": 4.9, "centre_eV": -6.37, "lower_mark_eV": -9.1, "upper_mark_eV": -5.2}, "H 1s": {"electrons_per_atom": 0.3, "centre_eV": -9.08, "lower_mark_eV": -9.2, "upper_mark_eV": -8.6}, "Cl 3p": {"electrons_per_atom": 5.4, "centre_eV": -6.02, "lower_mark_eV": -6.6, "upper_mark_eV": -5.3}}, "shares_within_0.3_eV_of_the_valence_band_top_percent": {"Eu 4f": 98, "Eu 5d": 1}, "shares_within_0.3_eV_of_the_conduction_band_bottom_percent": {"Eu 4f": 6, "H 1s": 5, "Eu 5d": 2, "Cl 3p": 1, "O 2p": 1, "the rest": 84}, "shares_of_the_highest_filled_state_percent": {"Eu 4f": 97, "O 2p": 2, "Eu 5d": 1, "the rest": 1}, "shares_of_the_lowest_empty_state_percent": {"Eu 4f": 9, "H 1s": 5, "Eu 5d": 2, "O 2p": 1, "the rest": 83}, "other_spins_edge_below_the_valence_band_top_eV": 5.05, "other_spins_edge_above_the_conduction_band_bottom_eV": 0.28, "top_and_bottom_have_opposite_spins": false}, "ground_state": {"method": "r²SCAN", "program": "our DFT code", "energy_above_hull_meV_per_atom": 0, "magnetic_order": "ferromagnetic"}, "notes_on_the_results": {"notes": ["The rest of the states lies in shells that aren't named, such as most elements' outer s, or in no orbital, as between the atoms. At the conduction-band bottom it is so large that the named shells are a poor description. Most metals' empty p shells aren't projected on, so their neighbours' counts and shares take in part of that weight.", "The remaining notes are on the crystal's structure and ground state.", "Learned potentials relaxed some other structures of this formula and put them higher, and DFT didn't calculate them, so one may still be lower.", "Going by its formulas, the lowest mixture of competing phases holds more trivalent Eu than the crystal does. r²SCAN binds that ion too weakly, and so puts the crystal too low against that mixture."]}, "run_times": {"this_property": ["Our DFT code, r²SCAN single point with density of states (8 atoms, 192 k-points, 1,536-point k-mesh for the density of states, spin-polarised): 32 s on 16 vCPUs (Intel Xeon)."]}}